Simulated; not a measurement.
{"series": "The residual resistivity of TaN (WC type) with vacancies on sites of N", "what_changes": "their number", "about": "These values are gathered from the members' own records, and the series may have further members that aren't given here. A pair of members is compared in the methods that have both. The methods disagree on it if two put it in opposite orders, each by more than any stated margin, and it's otherwise too close to tell if one is within that margin. Signs are counted likewise. A percentage is null where the mean size is within the margin. Agreement between methods doesn't show that they're right.", "quantities": [{"quantity": "the residual resistivity, in µΩ·cm", "methods_and_checks": ["The Kubo–Greenwood formula on plane-wave DFT in VASP, with our own extrapolation from an added scattering rate η to none, in three random supercells of about 200 sites, with their atoms at rest after relaxations by a learned potential and then PBEsol. The cells' scatter leaves a value unsure by several per cent or more, in all the methods alike, so close members' order is unsure. We didn't calculate whether a crystal would hold so much disorder. We compared about 680 of our results with about 3 defects for each 100 sites, in PBEsol, with the dilute limit by another method and program, which they needn't match exactly. In hosts with ample carriers, about 530 defects with no spin gave a median of 0.99 times that limit, with four fifths between 0.78 and 1.22 times, and all between 0.3 and 2.5. Another 70 weak scatterers, whose limit is under 5 µΩ·cm, gave 0.8 to 2.3 times, and 34 that were run with spin 0.2 to 1.9. In semimetals and other hosts with few carriers, 46 gave 0.1 to 3.3 times. That leaves out the cases that we call unresolved and ten whose guests lay in another place, and no larger amount was compared. The functionals share these errors, so their spread is no bound on them. This method narrowly passed its lab check on crystals. r²SCAN (or PBEsol, for three with moments) was off by a factor of 1.32 on average, where our limit for passing is 1.35, against the measured residual resistivities of 21 crystals with 2 to 26% of vacancies or solutes. It gave 0.6 to 1.3 times the measured value, but 3.5 times for one nitride whose perfect crystal is unstable. It put in the right order all ten pairs that differ only in amount, and whose measured values differ by over 20%. None had interstitials or exchanged atoms, and none was of NiAl, TiN, Ru, Mo, Rh or Ir."], "members": [{"member": "2.9 for each 100 of all its sites, which is 6% of its N sites", "note": "This method couldn't resolve the resistivity, so none is given. The perfect crystal should give zero, but on average over the functionals it gives over half as much as these cells, as the fit can take low transitions between a crystal's own bands for scattering."}, {"member": "5.9 for each 100 of all its sites, which is 12% of its N sites", "note": "In r²SCAN, PBEsol and LDA the cells differ so much that the value is over 15% unsure. The perfect crystal should give zero, but gives 270 µΩ·cm in r²SCAN, 180 µΩ·cm in PBEsol and 180 µΩ·cm in LDA, as the fit can take low transitions between a crystal's own bands for scattering. So the method may not resolve this value, which could be much too high. The perfect crystal has few or slow carriers, which so few k-points sample poorly, so with few or weak defects the value may be off severalfold.", "r²SCAN": 765.0, "PBEsol": 670.0, "LDA": 653.0}, {"member": "11.8 for each 100 of all its sites, which is 24% of its N sites", "note": "The perfect crystal should give zero, but gives 270 µΩ·cm in r²SCAN, 180 µΩ·cm in PBEsol and 180 µΩ·cm in LDA, as the fit can take low transitions between a crystal's own bands for scattering. So the method may not resolve this value, which could be much too high. The perfect crystal has few or slow carriers, which so few k-points sample poorly, so with few or weak defects the value may be off severalfold.", "r²SCAN": 550.0, "PBEsol": 476.0, "LDA": 463.0}], "agreement": {"margin": 2.0, "all methods": {"on_each_member's_sign": {"agree": 2, "disagree": 0}, "on_each_pair's_order": {"agree": 1, "disagree": 0}}, "PBEsol against r²SCAN": {"on_each_member's_sign": {"agree": 2, "disagree": 0}, "on_each_pair's_order": {"agree": 1, "disagree": 0}, "mean_difference": -84.5, "mean_absolute_difference_as_percent_of_the_mean_size": 12.9, "mean_absolute_difference_in_changes_between_members_as_percent_of_their_mean_size": 9.8}, "LDA against r²SCAN": {"on_each_member's_sign": {"agree": 2, "disagree": 0}, "on_each_pair's_order": {"agree": 1, "disagree": 0}, "mean_difference": -99.5, "mean_absolute_difference_as_percent_of_the_mean_size": 15.1, "mean_absolute_difference_in_changes_between_members_as_percent_of_their_mean_size": 11.6}}}]}